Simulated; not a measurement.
{"formula": "Ga3Al2P3S3", "space_group": "Pmm2", "property": "a calculation that gave no result", "of": {"calculation": "a switching path"}, "method": {"name": "a switching path, for the crystal as relaxed in r²SCAN", "program": "The DFT code for the ground state"}, "notes": ["The remaining notes are on the crystal's structure and ground state.", "The gap in r²SCAN is typically 20 to 30% too narrow, by our tests."], "structure": {"cell": {"a": 3.784, "b": 11.364, "c": 5.423}, "sites": [["Ga", "1a", 0, 0, 0], ["Ga", "2h", 0.5, 0.1678, 0.492], ["Al", "2g", 0, 0.344, 0.9824], ["P", "1c", 0.5, 0, 0.7445], ["P", "2g", 0, 0.1737, 0.2393], ["S", "1b", 0, 0.5, 0.2175], ["S", "2h", 0.5, 0.3362, 0.7348]], "relaxed_in": "r²SCAN", "starting_structure": "a calculated one, made by putting other elements into a structure from the Materials Project or the Crystallography Open Database and relaxing it with the learned potential PET-OMat"}, "ground_state": {"method": "r²SCAN", "program": "dft", "energy_above_hull_meV_per_atom": 37, "magnetic_order": "none"}, "notes_on_the_results": {"notes": ["The polarisation would be the change from a reference, a non-polar structure halfway to the reversed crystal, and each one that DFT was given couldn't be relaxed, or changed too far as it relaxed. The search found only far references, which take a large shear, or a shift of over 1.2 Å for some atom or 0.56 Å as a root mean square. A real crystal may well not switch by so long a route."]}, "run_times": {"this_calculation": ["The learned potential PET-OMat, screening of polarisation-switching paths (11 atoms, 2 paths): 14 s on 4 vCPUs (Intel Xeon).", "r²SCAN relaxation, 2 runs (11 atoms, 40 k-points): 45 s (15 steps) and 50 s (16 steps) on 4 vCPUs (Intel Xeon).", "r²SCAN relaxation, 3 runs (11 atoms): from 8 s (216 k-points, 6 steps) to 25 s (216 k-points, 7 steps) on 16 vCPUs, summing to 41 s.", "r²SCAN single point (11 atoms, 480 k-points): 33 s on 4 vCPUs (Intel Xeon).", "Together these used 20 vCPU-minutes."]}}